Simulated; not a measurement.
{"title": "I* + H* → HI(g), at facing atoms of two dimer rows (Ge–I and Sn–H) on Ge(001)-2×1", "sort": "recombinative desorption", "process": "epitaxy on Ge from the vapour, or its doping, pretreatment or contamination", "equation": "I* + H* → HI(g)", "surface": "Ge(001)-2×1: rows of dimers, eight to a cell. It is clean but for the reacting site. The site is facing atoms of two dimer rows (Ge and Sn), of which the first bears I and the second H. In the equation, * marks a group on the surface.", "series": [{"series": "recombinative desorption, as the reaction changes (crystal: Ge; face: (001)-2×1; cover of the other sites: none; site: facing atoms of two dimer rows; site's atoms: Ge and Sn)", "what_changes": "the reaction", "here": "I* + H* → HI(g), at facing atoms of two dimer rows (Ge–I and Sn–H)"}, {"series": "recombinative desorption, as the site's atoms change (reaction: I* + H* → HI(g); crystal: Ge; face: (001)-2×1; cover of the other sites: none; site: facing atoms of two dimer rows)", "what_changes": "the site's atoms", "here": "at facing atoms of two dimer rows (Ge–I and Sn–H)"}, {"series": "recombinative desorption, as the site changes (reaction: I* + H* → HI(g); crystal: Ge; face: (001)-2×1; cover of the other sites: none; site's atoms: Ge and Sn)", "what_changes": "the site", "here": "at facing atoms of two dimer rows (Ge–I and Sn–H)"}, {"series": "recombinative desorption, as the cover of the other sites changes (reaction: I* + H* → HI(g); crystal: Ge; face: (001)-2×1; at facing atoms of two dimer rows (Ge–I and Sn–H))", "what_changes": "the cover of the other sites", "here": "none"}], "method": {"slab": "The slab has 7 atomic layers, and was built at the bulk's r²SCAN+rVV10 lattice constants. Its lowest two layers are held, as is the underside's ending of H. The top's reconstruction and cover were chosen, and weren't tested against others. For this record DFT relaxed all but the 64 held atoms of the slab's 146 (SnGe₁₁₁H₃₃I), in a periodic cell of 16.00 by 16.00 Å at 90° (2.56 nm²) that is 25 Å high.", "dft": "Plane-wave PAW DFT in our DFT code, with a cutoff of 510 eV (around which the plane waves fade out), the single k-point (0.25, 0.25), Gaussian smearing of 0.02 eV and a dipole correction. Each gas is one molecule in a box, at the same cutoff. Structures were converged on r²SCAN+rVV10's own forces, to 0.03 eV/Å unless a doubt says otherwise, by our optimiser, in which a learned potential only chooses the next point. Each energy is then a single point with a search for lower electronic states, magnetic ones included. The values in HSE06-D3(BJ), rev-vdW-DF2 and RPBE are such single points on r²SCAN+rVV10's structures, and not those methods' own minima or saddles. RPBE has no dispersion term, so can put a state that dispersion binds, as it does a large adsorbed molecule, far too high.", "search": "Paths were searched with the potential PET-MAD (PET-MAD-S 1.6, learned from r²SCAN without spin), with D3(BJ) added. From 1 choice of reacting atoms it relaxed 80 poses with the bonds half made, tried to climb from 1 of them to saddles, and drove the bonds from 10 other starts, and found 10 paths, repeats included. One of the lowest paths was then tried in DFT. A lower path, or another reaction altogether, may exist.", "zero_point_terms": "They are harmonic, from the vibrations of 10 atoms at and around the reacting bonds, with all the others held. Each is for r²SCAN+rVV10's own states, and needn't suit a method whose value is between others."}, "known_errors": ["This sort of step missed our check against measurements. Against 6 measured barriers to the desorption of H₂ from Si, Ge and diamond, and of HCl and HBr from Ge, with zero-point terms added and the lowest of our mechanisms for each, r²SCAN+rVV10 was off by 0.33 eV on average (15% of their mean size), and too high in 4. On the same structures the error was 0.34 eV (15%) in HSE06-D3(BJ), 0.43 eV (19%) in rev-vdW-DF2, 0.49 eV (21%) in RPBE. Of 8 differences over 0.3 eV between those cases, r²SCAN+rVV10 had the right sign in 8, and was off by 0.63 eV (39%) on average. Most of the references rest on desorption peaks with an assumed prefactor, and are uncertain by about 15%. The largest misses, on diamond, are each for one mechanism. ", "In 94 random steps of this kind, a second search with two to four times the tries found a path more than 0.1 eV lower, or one with no barrier, in 6, where barriers averaged 1.0 eV. Six slower ones hadn't ended, and neither search can find a mechanism that wasn't among its routes.", "On our structures, mostly of non-metals, VASP's single points repeated 133 of r²SCAN+rVV10's barriers to 0.008 eV on average (1% of their mean size), and 159 reaction energies to 0.012 eV (1%). A finer k-mesh moved such values by under 0.01 eV on average (under 1%), and by 0.17 eV at most.", "Energies are electronic ones, extrapolated to no smearing, with no zero-point, thermal or entropy terms and no spin–orbit coupling. They hold for this slab and coverage, and the slab's size wasn't varied for this case."], "reacting_bonds": {"site_and_mechanism": "the two groups join and leave", "bonds_to_form": ["I145–H146"], "bonds_to_break": ["Sn10–H146"], "bonds_free_to_break_or_stay": ["Ge11–I145"]}, "outcome": "No saddle was found. The atoms were dragged into the product's bonding, and fell out of it when they were let go. So as far as it was followed, the step needs only the rise to the products apart. The rest of the way to the gas wasn't calculated.", "values": [{"quantity": "rise with no saddle", "definition": "The energy of the products apart less that of the surface before the step. r²SCAN+rVV10 found no saddle on the way. The other methods didn't test for one.", "eV": {"r²SCAN+rVV10": 1.59, "HSE06-D3(BJ)": 1.64, "rev-vdW-DF2": 1.29, "RPBE": 0.85}, "agreement": "The slab's 3 methods with dispersion span 0.35 eV, or 22% of r²SCAN+rVV10's value.", "zero_point_term_to_add_eV": {"r²SCAN+rVV10": -0.05}}, {"quantity": "reaction energy", "definition": "The energy of the products apart less that of the surface before the step. It's negative where the step releases energy. The surface after is the lowest of 3 relaxed forms.", "eV": {"r²SCAN+rVV10": 1.59, "HSE06-D3(BJ)": 1.64, "rev-vdW-DF2": 1.29, "RPBE": 0.85}, "agreement": "The slab's 3 methods with dispersion agree on the sign, and span 0.35 eV, or 22% of r²SCAN+rVV10's value. RPBE, without dispersion, has the same sign as r²SCAN+rVV10.", "zero_point_term_to_add_eV": {"r²SCAN+rVV10": -0.05}}], "states": {"about": "All of these are r²SCAN+rVV10's, unless a key names another method. An atom's number is its place in the cell, and a bonded neighbour is any atom within about 1.3 times the sum of the covalent radii, which at a saddle can be a mere contact. Energies count from the surface before the step, with any arriving gas far away. Stiff vibrations are the harmonic ones above 1300 cm⁻¹, of the atoms around the reacting bonds alone. Bader's charges are left out where their basins were doubtful, and on a slab with covalent bonds between like atoms, where their signs can mislead. Löwdin's are on another scale, and are too positive by the electrons that their orbitals miss, as their mean shows. A slab's gap and edges are those of the whole thin slab at its k-points, surface states and underside included, so they aren't the material's own. Those points omit Γ, so they can overstate even the slab's gap, and serve only to compare states. Where a molecule has no bound empty level, its LUMO is a state of its box. The dipole is the whole cell's, and is positive where its positive end is on top.", "in_order": [{"state": "the surface before the step", "is": "a minimum", "energy_eV": 0.0, "lengths_Å": {"I145–H146": 3.83, "Sn10–H146": 1.71, "Ge11–I145": 2.59}, "stiff_vibrations_per_cm": [1883], "bonded_neighbours_Å": {"Sn10": "H146 1.71, Ge26 2.62, Ge22 2.62, Ge9 2.68", "Ge11": "Ge23 2.46, Ge27 2.47, Ge12 2.60, I145 2.59", "I145": "Ge11 2.59", "H146": "Sn10 1.71"}, "loewdin_charges_e": {"Sn10": 0.38, "Ge11": 0.11, "I145": -0.17, "H146": -0.05, "mean of all atoms": 0.03}, "gap_eV": {"r²SCAN+rVV10": 0.57, "HSE06-D3(BJ)": 0.9}, "band_edges_from_the_vacuum_eV": {"r²SCAN+rVV10": {"highest_filled": -5.23, "lowest_empty": -4.66}, "HSE06-D3(BJ)": {"highest_filled": -5.34, "lowest_empty": -4.44}}, "dipole_e_Å": -0.31}, {"state": "the path's start", "is": "a minimum", "energy_eV": 0.0, "lengths_Å": {"I145–H146": 3.84, "Sn10–H146": 1.71, "Ge11–I145": 2.59}}, {"state": "the path's end", "is": "no minimum, but the point to which the atoms were dragged", "energy_eV": 1.39, "lengths_Å": {"I145–H146": 1.62, "Sn10–H146": 3.48, "Ge11–I145": 4.46}}, {"state": "the surface after the step", "is": "a minimum", "bonded_neighbours_Å": {"Sn10": "Ge22 2.72, Ge26 2.72, Ge9 2.75", "Ge11": "Ge27 2.44, Ge23 2.44, Ge12 2.53"}, "loewdin_charges_e": {"Sn10": 0.09, "Ge11": 0.2, "mean of all atoms": 0.03}, "gap_eV": {"r²SCAN+rVV10": 0.74, "HSE06-D3(BJ)": 1.09}, "band_edges_from_the_vacuum_eV": {"r²SCAN+rVV10": {"highest_filled": -5.12, "lowest_empty": -4.38}, "HSE06-D3(BJ)": {"highest_filled": -5.21, "lowest_empty": -4.12}}, "dipole_e_Å": -0.07}, {"state": "the leaving gas", "is": "a molecule of HI", "lengths_Å": {"I145–H146": 1.61}, "stiff_vibrations_per_cm": [2318], "bonded_neighbours_Å": {"I145": "H146 1.61", "H146": "I145 1.61"}, "loewdin_charges_e": {"I145": -0.04, "H146": 0.11, "mean of all atoms": 0.04}, "homo_lumo_gap_eV": {"r²SCAN+rVV10": 5.61, "HSE06-D3(BJ)": 6.19}}]}, "structures": {"about": "Positions in Å of the reacting groups and the atoms that hold them, with the vacuum along +z. The slab is periodic in its plane, so two bonded atoms may be printed a cell apart. The minima and saddles are r²SCAN+rVV10's.", "the path's start": "Ge9 0.66 8.00 14.95; Sn10 3.28 8.00 15.50; Ge11 8.81 8.00 15.27; Ge12 11.35 8.00 15.82; Ge22 3.99 5.93 14.06; Ge23 8.14 5.91 14.13; Ge26 3.99 10.07 14.06; Ge27 8.14 10.09 14.13; I145 7.49 8.00 17.50; H146 3.66 8.00 17.17", "the surface after the step": "Ge9 0.89 8.00 14.98; Sn10 3.44 8.00 16.00; Ge11 8.98 8.00 14.90; Ge12 11.37 8.00 15.74; Ge22 3.93 6.08 14.13; Ge23 8.09 5.87 14.12; Ge26 3.94 9.92 14.13; Ge27 8.08 10.13 14.12"}, "run_times": ["relaxations with the learned potential PET-MAD and D3(BJ) (146 atoms): 75 s on 8 vCPUs (AMD EPYC).", "r²SCAN+rVV10 relaxation in our DFT code, with the learned potential PET-MAD choosing the steps, 9 runs (144 to 148 atoms): 118 to 981 s each on 16 vCPUs (AMD EPYC, Intel Xeon).", "r²SCAN+rVV10 single point in our DFT code, with a search for lower electronic states, 11 runs (144 to 146 atoms): 232 to 2,771 s each on 16 vCPUs (AMD EPYC, AMD EPYC 9755, Intel Xeon, Intel Xeon 6975P-C).", "search for the step's paths with the learned potential PET-MAD and D3(BJ) (146 atoms): 810 s on 16 vCPUs (AMD EPYC).", "r²SCAN+rVV10 search for saddles and their ends in our DFT code, with the learned potential PET-MAD choosing the steps (146 atoms): 13,324 s on 16 vCPUs (Intel Xeon).", "r²SCAN+rVV10 relaxation of a molecule in our DFT code, with the learned potential PET-MAD choosing the steps (2 atoms): 16 s on 8 vCPUs (AMD EPYC).", "r²SCAN+rVV10 single point of a molecule in our DFT code, with a search for lower electronic states (2 atoms): 20 s on 8 vCPUs (AMD EPYC 9755).", "rev-vdW-DF2 single point of a molecule in our DFT code, with a search for lower electronic states (2 atoms): 19 s on 8 vCPUs (AMD EPYC).", "RPBE single point of a molecule in our DFT code, with a search for lower electronic states (2 atoms): 13 s on 8 vCPUs (AMD EPYC).", "HSE06-D3(BJ) single point of a molecule in our DFT code, with a search for lower electronic states (2 atoms): 24 s on 8 vCPUs (AMD EPYC).", "rev-vdW-DF2 single point in our DFT code, with a search for lower electronic states, 2 runs (144 to 146 atoms): 162 to 201 s each on 16 vCPUs (AMD EPYC).", "RPBE single point in our DFT code, with a search for lower electronic states, 2 runs (144 to 146 atoms): 163 to 195 s each on 16 vCPUs (AMD EPYC, Intel Xeon).", "HSE06-D3(BJ) single point in our DFT code, with a search for lower electronic states, 2 runs (144 to 146 atoms): 37 to 39 s each on one H100.", "r²SCAN+rVV10 force constants by finite differences in our DFT code, 2 runs (144 to 146 atoms): 1,217 to 2,888 s each on 16 vCPUs (AMD EPYC, AMD EPYC 9755).", "r²SCAN+rVV10 force constants by finite differences in our DFT code (2 atoms): 37 s on 8 vCPUs (AMD EPYC)."]}